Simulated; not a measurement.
{"series": "A free film of a compound in the phase polar orthorhombic (Pca2₁) with (011) faces, 8 layers of cations thick, at its crystal's own lattice, with 3 × (O replaced by 2 F) on each face of the cell", "what_changes": "the compound", "about": "These values are gathered from the members' own records, and the series may have further members that aren't given here. A pair of members is compared in the methods that have both. The methods disagree on it if two put it in opposite orders, each by more than any stated margin, and it's otherwise too close to tell if one is within that margin. Signs are counted likewise. A percentage is null where the mean size is within the margin. Agreement between methods doesn't show that they're right.", "quantities": [{"quantity": "the film's energy over the compound's usual crystal, against free HF and H2O at 0 K, in meV per cation", "methods_and_checks": ["Single points, in VASP unless another code is named, on r²SCAN+rVV10 structures that the learned potential PET-MAD searched, at 0 K with static nuclei. One-shot HSE06 is HSE06's energy and levels on r²SCAN+rVV10's orbitals, without self-consistency. It hasn't been checked against measurements. A search with twice the effort, from another seed, found a lower form, by over 0.02 J/m², in 3 of 34 films with an ending or moved ions that keep their phase. The largest gain was 0.09 J/m², or 8% of their mean surface energy. The records give the forms so found, but a film with no such start may have missed as much."], "members": [{"member": "HfO2", "note": "A film that we count as having left this phase is 0.02 J/m² lower in r²SCAN+rVV10. Its faces have over 11 μC/cm² of uncancelled charge. It lies on another cut of the crystal than the one that breaks the fewest bonds, on which it ended higher or left its phase. Its cut leaves part of a rumpled layer on each face, so each of its layers here joins parts of two. Like films may lie on either cut, and a difference between them can be mainly due to that. The bare film that its change counts from lies on another cut of the crystal, so that change includes rearranging the film from one cut to the other. The bare film that its change counts from is only metastable, 0.36 J/m² over one that has left the phase, in r²SCAN+rVV10.", "r²SCAN+rVV10": -159.2, "r²SCAN": -198.7, "PBEsol": -140.7, "LDA": -182.4, "one-shot HSE06": -156.7}, {"member": "ZrO2", "note": "A film that we count as having left this phase is 0.11 J/m² lower in r²SCAN+rVV10. Its faces have over 11 μC/cm² of uncancelled charge. Any faces with which it leaves its phase are passed over, so its faces needn't be those that it has at other thicknesses. It may be partway to the tetragonal (P4₂/nmc) phase, whose crystal, turned and evenly strained, fits its middle better than its own does: the atoms are a root-mean-square 0.32 Å off, against 0.35. It lies on another cut of the crystal than the one that breaks the fewest bonds, on which it ended higher or left its phase. Its cut leaves part of a rumpled layer on each face, so each of its layers here joins parts of two. Like films may lie on either cut, and a difference between them can be mainly due to that. The bare film that its change counts from lies on another cut of the crystal, so that change includes rearranging the film from one cut to the other. The bare film that its change counts from is only metastable, 0.37 J/m² over one that has left the phase, in r²SCAN+rVV10.", "r²SCAN+rVV10": -209.5, "r²SCAN": -248.3, "PBEsol": -186.5, "LDA": -225.4, "one-shot HSE06": -208.0}, {"member": "Hf0.5Zr0.5O2", "note": "A film that we count as having left this phase is 0.06 J/m² lower in r²SCAN+rVV10. Its faces have over 11 μC/cm² of uncancelled charge. It lies on another cut of the crystal than the one that breaks the fewest bonds, on which it ended higher or left its phase. Its cut leaves part of a rumpled layer on each face, so each of its layers here joins parts of two. Like films may lie on either cut, and a difference between them can be mainly due to that. The bare film that its change counts from lies on another cut of the crystal, so that change includes rearranging the film from one cut to the other. The bare film that its change counts from is only metastable, 0.35 J/m² over one that has left the phase, in r²SCAN+rVV10.", "r²SCAN+rVV10": -188.8, "r²SCAN": -229.0, "PBEsol": -168.3, "LDA": -203.7, "one-shot HSE06": -191.5}], "agreement": {"margin": 3.0, "all methods": {"on_each_member's_sign": {"agree": 3, "disagree": 0}, "on_each_pair's_order": {"agree": 3, "disagree": 0}}, "r²SCAN against r²SCAN+rVV10": {"on_each_member's_sign": {"agree": 3, "disagree": 0}, "on_each_pair's_order": {"agree": 3, "disagree": 0}, "mean_difference": -39.5, "mean_absolute_difference_as_percent_of_the_mean_size": 21.3, "mean_absolute_difference_in_changes_between_members_as_percent_of_their_mean_size": 2.8}, "PBEsol against r²SCAN+rVV10": {"on_each_member's_sign": {"agree": 3, "disagree": 0}, "on_each_pair's_order": {"agree": 3, "disagree": 0}, "mean_difference": 20.7, "mean_absolute_difference_as_percent_of_the_mean_size": 11.1, "mean_absolute_difference_in_changes_between_members_as_percent_of_their_mean_size": 8.9}, "LDA against r²SCAN+rVV10": {"on_each_member's_sign": {"agree": 3, "disagree": 0}, "on_each_pair's_order": {"agree": 3, "disagree": 0}, "mean_difference": -18.0, "mean_absolute_difference_as_percent_of_the_mean_size": 9.7, "mean_absolute_difference_in_changes_between_members_as_percent_of_their_mean_size": 16.5}, "one-shot HSE06 against r²SCAN+rVV10": {"on_each_member's_sign": {"agree": 3, "disagree": 0}, "on_each_pair's_order": {"agree": 3, "disagree": 0}, "mean_difference": 0.433, "mean_absolute_difference_as_percent_of_the_mean_size": 1.2, "mean_absolute_difference_in_changes_between_members_as_percent_of_their_mean_size": 10.3}}}, {"quantity": "the film's gap, in eV", "methods_and_checks": ["Single points, in VASP unless another code is named, on r²SCAN+rVV10 structures that the learned potential PET-MAD searched, at 0 K with static nuclei. One-shot HSE06 is HSE06's energy and levels on r²SCAN+rVV10's orbitals, without self-consistency. The crystals' ionisation energies in HSE06, one-shot or self-consistent, against 9 from photoemission on oxides and GaN: 7% off on average (our mark is 10%), and 3 are too large in size; the changes between them are 71% off (mark 50%), and 24 of 27 go the right way. This missed our marks. A search with twice the effort, from another seed, found a lower form, by over 0.02 J/m², in 3 of 34 films with an ending or moved ions that keep their phase. The largest gain was 0.09 J/m², or 8% of their mean surface energy. The records give the forms so found, but a film with no such start may have missed as much. One-shot gaps are wider than self-consistent ones by 10% in TiO2, 32% in CeO2, and within 5% of them in our other compounds that had both."], "members": [{"member": "HfO2", "note": "A film that we count as having left this phase is 0.02 J/m² lower in r²SCAN+rVV10. Its faces have over 11 μC/cm² of uncancelled charge. It lies on another cut of the crystal than the one that breaks the fewest bonds, on which it ended higher or left its phase. Its cut leaves part of a rumpled layer on each face, so each of its layers here joins parts of two. Like films may lie on either cut, and a difference between them can be mainly due to that. The bare film that its change counts from lies on another cut of the crystal, so that change includes rearranging the film from one cut to the other. The bare film that its change counts from is only metastable, 0.36 J/m² over one that has left the phase, in r²SCAN+rVV10.", "r²SCAN+rVV10": 4.04, "one-shot HSE06": 5.34}, {"member": "ZrO2", "note": "A film that we count as having left this phase is 0.11 J/m² lower in r²SCAN+rVV10. Its faces have over 11 μC/cm² of uncancelled charge. Any faces with which it leaves its phase are passed over, so its faces needn't be those that it has at other thicknesses. It may be partway to the tetragonal (P4₂/nmc) phase, whose crystal, turned and evenly strained, fits its middle better than its own does: the atoms are a root-mean-square 0.32 Å off, against 0.35. It lies on another cut of the crystal than the one that breaks the fewest bonds, on which it ended higher or left its phase. Its cut leaves part of a rumpled layer on each face, so each of its layers here joins parts of two. Like films may lie on either cut, and a difference between them can be mainly due to that. The bare film that its change counts from lies on another cut of the crystal, so that change includes rearranging the film from one cut to the other. The bare film that its change counts from is only metastable, 0.37 J/m² over one that has left the phase, in r²SCAN+rVV10.", "r²SCAN+rVV10": 4.37, "one-shot HSE06": 5.63}, {"member": "Hf0.5Zr0.5O2", "note": "A film that we count as having left this phase is 0.06 J/m² lower in r²SCAN+rVV10. Its faces have over 11 μC/cm² of uncancelled charge. It lies on another cut of the crystal than the one that breaks the fewest bonds, on which it ended higher or left its phase. Its cut leaves part of a rumpled layer on each face, so each of its layers here joins parts of two. Like films may lie on either cut, and a difference between them can be mainly due to that. The bare film that its change counts from lies on another cut of the crystal, so that change includes rearranging the film from one cut to the other. The bare film that its change counts from is only metastable, 0.35 J/m² over one that has left the phase, in r²SCAN+rVV10.", "r²SCAN+rVV10": 4.21, "one-shot HSE06": 5.48}], "agreement": {"margin": 0.05, "one-shot HSE06 against r²SCAN+rVV10": {"on_each_member's_sign": {"agree": 3, "disagree": 0}, "on_each_pair's_order": {"agree": 3, "disagree": 0}, "mean_difference": 1.28, "mean_absolute_difference_as_percent_of_the_mean_size": 30.3, "mean_absolute_difference_in_changes_between_members_as_percent_of_their_mean_size": 12.1}}}, {"quantity": "the energy of the change from the bare film, against free HF and H2O at 0 K, in eV for each (O replaced by 2 F)", "methods_and_checks": ["Single points, in VASP unless another code is named, on r²SCAN+rVV10 structures that the learned potential PET-MAD searched, at 0 K with static nuclei. One-shot HSE06 is HSE06's energy and levels on r²SCAN+rVV10's orbitals, without self-consistency. It hasn't been checked against measurements. A search with twice the effort, from another seed, found a lower form, by over 0.02 J/m², in 3 of 34 films with an ending or moved ions that keep their phase. The largest gain was 0.09 J/m², or 8% of their mean surface energy. The records give the forms so found, but a film with no such start may have missed as much."], "members": [{"member": "HfO2", "note": "A film that we count as having left this phase is 0.02 J/m² lower in r²SCAN+rVV10. Its faces have over 11 μC/cm² of uncancelled charge. It lies on another cut of the crystal than the one that breaks the fewest bonds, on which it ended higher or left its phase. Its cut leaves part of a rumpled layer on each face, so each of its layers here joins parts of two. Like films may lie on either cut, and a difference between them can be mainly due to that. The bare film that its change counts from lies on another cut of the crystal, so that change includes rearranging the film from one cut to the other. The bare film that its change counts from is only metastable, 0.36 J/m² over one that has left the phase, in r²SCAN+rVV10.", "r²SCAN+rVV10": -2.21, "r²SCAN": -2.153, "PBEsol": -1.89, "LDA": -2.146, "one-shot HSE06": -1.947}, {"member": "ZrO2", "note": "A film that we count as having left this phase is 0.11 J/m² lower in r²SCAN+rVV10. Its faces have over 11 μC/cm² of uncancelled charge. Any faces with which it leaves its phase are passed over, so its faces needn't be those that it has at other thicknesses. It may be partway to the tetragonal (P4₂/nmc) phase, whose crystal, turned and evenly strained, fits its middle better than its own does: the atoms are a root-mean-square 0.32 Å off, against 0.35. It lies on another cut of the crystal than the one that breaks the fewest bonds, on which it ended higher or left its phase. Its cut leaves part of a rumpled layer on each face, so each of its layers here joins parts of two. Like films may lie on either cut, and a difference between them can be mainly due to that. The bare film that its change counts from lies on another cut of the crystal, so that change includes rearranging the film from one cut to the other. The bare film that its change counts from is only metastable, 0.37 J/m² over one that has left the phase, in r²SCAN+rVV10.", "r²SCAN+rVV10": -2.176, "r²SCAN": -2.126, "PBEsol": -1.875, "LDA": -2.126, "one-shot HSE06": -1.955}, {"member": "Hf0.5Zr0.5O2", "note": "A film that we count as having left this phase is 0.06 J/m² lower in r²SCAN+rVV10. Its faces have over 11 μC/cm² of uncancelled charge. It lies on another cut of the crystal than the one that breaks the fewest bonds, on which it ended higher or left its phase. Its cut leaves part of a rumpled layer on each face, so each of its layers here joins parts of two. Like films may lie on either cut, and a difference between them can be mainly due to that. The bare film that its change counts from lies on another cut of the crystal, so that change includes rearranging the film from one cut to the other. The bare film that its change counts from is only metastable, 0.35 J/m² over one that has left the phase, in r²SCAN+rVV10.", "r²SCAN+rVV10": -2.193, "r²SCAN": -2.142, "PBEsol": -1.884, "LDA": -2.123, "one-shot HSE06": -1.962}], "agreement": {"margin": 0.03, "all methods": {"on_each_member's_sign": {"agree": 3, "disagree": 0}, "on_each_pair's_order": {"agree": 0, "disagree": 0, "too_close_to_tell": 3}}, "r²SCAN against r²SCAN+rVV10": {"on_each_member's_sign": {"agree": 3, "disagree": 0}, "on_each_pair's_order": {"agree": 0, "disagree": 0, "too_close_to_tell": 3}, "mean_difference": 0.0527, "mean_absolute_difference_as_percent_of_the_mean_size": 2.4, "mean_absolute_difference_in_changes_between_members_as_percent_of_their_mean_size": null}, "PBEsol against r²SCAN+rVV10": {"on_each_member's_sign": {"agree": 3, "disagree": 0}, "on_each_pair's_order": {"agree": 0, "disagree": 0, "too_close_to_tell": 3}, "mean_difference": 0.31, "mean_absolute_difference_as_percent_of_the_mean_size": 14.1, "mean_absolute_difference_in_changes_between_members_as_percent_of_their_mean_size": null}, "LDA against r²SCAN+rVV10": {"on_each_member's_sign": {"agree": 3, "disagree": 0}, "on_each_pair's_order": {"agree": 0, "disagree": 0, "too_close_to_tell": 3}, "mean_difference": 0.0613, "mean_absolute_difference_as_percent_of_the_mean_size": 2.8, "mean_absolute_difference_in_changes_between_members_as_percent_of_their_mean_size": null}, "one-shot HSE06 against r²SCAN+rVV10": {"on_each_member's_sign": {"agree": 3, "disagree": 0}, "on_each_pair's_order": {"agree": 0, "disagree": 0, "too_close_to_tell": 3}, "mean_difference": 0.238, "mean_absolute_difference_as_percent_of_the_mean_size": 10.9, "mean_absolute_difference_in_changes_between_members_as_percent_of_their_mean_size": null}}}, {"quantity": "the vacuum's level beside the polarisation's negative face, over that beside its positive one, in eV", "methods_and_checks": ["Single points, in VASP unless another code is named, on r²SCAN+rVV10 structures that the learned potential PET-MAD searched, at 0 K with static nuclei. One-shot HSE06 is HSE06's energy and levels on r²SCAN+rVV10's orbitals, without self-consistency. It hasn't been checked against measurements. A search with twice the effort, from another seed, found a lower form, by over 0.02 J/m², in 3 of 34 films with an ending or moved ions that keep their phase. The largest gain was 0.09 J/m², or 8% of their mean surface energy. The records give the forms so found, but a film with no such start may have missed as much."], "members": [{"member": "HfO2", "note": "A film that we count as having left this phase is 0.02 J/m² lower in r²SCAN+rVV10. Its faces have over 11 μC/cm² of uncancelled charge. It lies on another cut of the crystal than the one that breaks the fewest bonds, on which it ended higher or left its phase. Its cut leaves part of a rumpled layer on each face, so each of its layers here joins parts of two. Like films may lie on either cut, and a difference between them can be mainly due to that. The bare film that its change counts from lies on another cut of the crystal, so that change includes rearranging the film from one cut to the other. The bare film that its change counts from is only metastable, 0.36 J/m² over one that has left the phase, in r²SCAN+rVV10.", "r²SCAN+rVV10": 1.57, "r²SCAN": 1.57, "PBEsol": 1.42, "LDA": 1.4}, {"member": "ZrO2", "note": "A film that we count as having left this phase is 0.11 J/m² lower in r²SCAN+rVV10. Its faces have over 11 μC/cm² of uncancelled charge. Any faces with which it leaves its phase are passed over, so its faces needn't be those that it has at other thicknesses. It may be partway to the tetragonal (P4₂/nmc) phase, whose crystal, turned and evenly strained, fits its middle better than its own does: the atoms are a root-mean-square 0.32 Å off, against 0.35. It lies on another cut of the crystal than the one that breaks the fewest bonds, on which it ended higher or left its phase. Its cut leaves part of a rumpled layer on each face, so each of its layers here joins parts of two. Like films may lie on either cut, and a difference between them can be mainly due to that. The bare film that its change counts from lies on another cut of the crystal, so that change includes rearranging the film from one cut to the other. The bare film that its change counts from is only metastable, 0.37 J/m² over one that has left the phase, in r²SCAN+rVV10.", "r²SCAN+rVV10": -0.39, "r²SCAN": -0.39, "PBEsol": -0.36, "LDA": -0.36}, {"member": "Hf0.5Zr0.5O2", "note": "A film that we count as having left this phase is 0.06 J/m² lower in r²SCAN+rVV10. Its faces have over 11 μC/cm² of uncancelled charge. It lies on another cut of the crystal than the one that breaks the fewest bonds, on which it ended higher or left its phase. Its cut leaves part of a rumpled layer on each face, so each of its layers here joins parts of two. Like films may lie on either cut, and a difference between them can be mainly due to that. The bare film that its change counts from lies on another cut of the crystal, so that change includes rearranging the film from one cut to the other. The bare film that its change counts from is only metastable, 0.35 J/m² over one that has left the phase, in r²SCAN+rVV10.", "r²SCAN+rVV10": 0.5, "r²SCAN": 0.5, "PBEsol": 0.44, "LDA": 0.44}], "agreement": {"margin": 0.05, "all methods": {"on_each_member's_sign": {"agree": 3, "disagree": 0}, "on_each_pair's_order": {"agree": 3, "disagree": 0}}, "r²SCAN against r²SCAN+rVV10": {"on_each_member's_sign": {"agree": 3, "disagree": 0}, "on_each_pair's_order": {"agree": 3, "disagree": 0}, "mean_difference": 0.0, "mean_absolute_difference_as_percent_of_the_mean_size": 0.0, "mean_absolute_difference_in_changes_between_members_as_percent_of_their_mean_size": 0.0}, "PBEsol against r²SCAN+rVV10": {"on_each_member's_sign": {"agree": 3, "disagree": 0}, "on_each_pair's_order": {"agree": 3, "disagree": 0}, "mean_difference": -0.06, "mean_absolute_difference_as_percent_of_the_mean_size": 9.8, "mean_absolute_difference_in_changes_between_members_as_percent_of_their_mean_size": 9.2}, "LDA against r²SCAN+rVV10": {"on_each_member's_sign": {"agree": 3, "disagree": 0}, "on_each_pair's_order": {"agree": 3, "disagree": 0}, "mean_difference": -0.0667, "mean_absolute_difference_as_percent_of_the_mean_size": 10.6, "mean_absolute_difference_in_changes_between_members_as_percent_of_their_mean_size": 10.2}}}, {"quantity": "the polar shift in the film's middle, as a percentage of the crystal's", "methods_and_checks": ["Single points, in VASP unless another code is named, on r²SCAN+rVV10 structures that the learned potential PET-MAD searched, at 0 K with static nuclei. One-shot HSE06 is HSE06's energy and levels on r²SCAN+rVV10's orbitals, without self-consistency. It hasn't been checked against measurements. A search with twice the effort, from another seed, found a lower form, by over 0.02 J/m², in 3 of 34 films with an ending or moved ions that keep their phase. The largest gain was 0.09 J/m², or 8% of their mean surface energy. The records give the forms so found, but a film with no such start may have missed as much."], "members": [{"member": "HfO2", "note": "A film that we count as having left this phase is 0.02 J/m² lower in r²SCAN+rVV10. Its faces have over 11 μC/cm² of uncancelled charge. It lies on another cut of the crystal than the one that breaks the fewest bonds, on which it ended higher or left its phase. Its cut leaves part of a rumpled layer on each face, so each of its layers here joins parts of two. Like films may lie on either cut, and a difference between them can be mainly due to that. The bare film that its change counts from lies on another cut of the crystal, so that change includes rearranging the film from one cut to the other. The bare film that its change counts from is only metastable, 0.36 J/m² over one that has left the phase, in r²SCAN+rVV10.", "r²SCAN+rVV10": 44.0}, {"member": "ZrO2", "note": "A film that we count as having left this phase is 0.11 J/m² lower in r²SCAN+rVV10. Its faces have over 11 μC/cm² of uncancelled charge. Any faces with which it leaves its phase are passed over, so its faces needn't be those that it has at other thicknesses. It may be partway to the tetragonal (P4₂/nmc) phase, whose crystal, turned and evenly strained, fits its middle better than its own does: the atoms are a root-mean-square 0.32 Å off, against 0.35. It lies on another cut of the crystal than the one that breaks the fewest bonds, on which it ended higher or left its phase. Its cut leaves part of a rumpled layer on each face, so each of its layers here joins parts of two. Like films may lie on either cut, and a difference between them can be mainly due to that. The bare film that its change counts from lies on another cut of the crystal, so that change includes rearranging the film from one cut to the other. The bare film that its change counts from is only metastable, 0.37 J/m² over one that has left the phase, in r²SCAN+rVV10.", "r²SCAN+rVV10": 43.0}, {"member": "Hf0.5Zr0.5O2", "note": "A film that we count as having left this phase is 0.06 J/m² lower in r²SCAN+rVV10. Its faces have over 11 μC/cm² of uncancelled charge. It lies on another cut of the crystal than the one that breaks the fewest bonds, on which it ended higher or left its phase. Its cut leaves part of a rumpled layer on each face, so each of its layers here joins parts of two. Like films may lie on either cut, and a difference between them can be mainly due to that. The bare film that its change counts from lies on another cut of the crystal, so that change includes rearranging the film from one cut to the other. The bare film that its change counts from is only metastable, 0.35 J/m² over one that has left the phase, in r²SCAN+rVV10.", "r²SCAN+rVV10": 51.0}]}]}